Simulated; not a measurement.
{"formula": "FrAl2F7", "space_group": "P2/m", "property": "relaxed structure and formation energy", "method": {"name": "r²SCAN", "program": "dft", "known_error": "On oxides and halides in our tests, it missed measured formation enthalpies by 0.07 eV per atom and volumes by 1% on average."}, "notes": ["A learned potential took the relaxation's first steps, and DFT finished it. No distortion of lower symmetry was looked for, except any that an order of spins or orbitals brings, so the crystal may be unstable against one.", "The values with spin–orbit coupling rest on a further run, with no atom moved. All the others leave it out.", "The hull is built from a list of measured and predicted phases of these elements, in the same method. Most of those were relaxed by a learned potential and then loosely by DFT, which in a few left the potential's cell as it was.", "A label such as F1 counts that element's sites, in the structure's order.", "The formation energy is relative to bcc Fr (a calculated form, as the solid has never been made), fcc Al and F₂ molecules.", "Our list of phases has no other structure of this formula, so none was compared.", "Nearly all the compounds of Fr from which the hull is built are copies of like elements' compounds, so a missing competing phase is likelier than usual.", "Francium has no stable isotope, so this crystal is radioactive.", "The gap of a halide in r²SCAN is typically 25 to 35% too narrow, by our tests."], "structure": {"cell": {"a": 5.819, "b": 3.673, "c": 7.378, "beta": 104.68}, "sites": [["Fr", "1a", 0, 0, 0], ["Al", "2n", 0.3149, 0.5, 0.5985], ["F", "1f", 0, 0.5, 0.5], ["F", "2m", 0.312, 0, 0.5867], ["F", "2n", 0.299, 0.5, 0.8267], ["F", "2n", 0.3586, 0.5, 0.3553]], "relaxed_in": "r²SCAN", "before_relaxation": {"source": "a guess, made by putting other elements into another crystal's structure, with its cell estimated from like compounds, by learned potentials and a fit to DFT's volumes", "space_group": "P2/m", "cell": {"a": 5.916, "b": 3.714, "c": 7.286, "beta": 103.31}, "sites": [["Fr", "1a", 0, 0, 0], ["Al", "2n", 0.312, 0.5, 0.597], ["F", "1f", 0, 0.5, 0.5], ["F", "2m", 0.3081, 0, 0.5825], ["F", "2n", 0.2883, 0.5, 0.829], ["F", "2n", 0.3646, 0.5, 0.3516]]}}, "values": {"formation_energy_eV_per_atom": -3.682, "energy_above_hull_meV_per_atom": 39, "band_gap_eV": 7.48, "gap_is_direct": false, "least_direct_gap_eV": 7.68, "density_g_per_cm3": 4.46, "volume_Å3_per_atom": 15.26, "magnetic_order": "none", "formation_energy_with_spin_orbit_eV_per_atom": -3.682, "band_gap_with_spin_orbit_eV": 7.41, "least_direct_gap_with_spin_orbit_eV": 7.51, "dimensions_of_bonding": 3, "is_polar": false, "nearest_neighbours_Å": {"Al–F": 1.71, "Fr–F": 3.03}, "neighbours": {"Fr": "8 F (4 at 3.03 and 4 at 3.44 Å) [FrF₈ cube; 2 more F at 3.92 Å]", "Al": "6 F at 1.71 to 1.88 Å [AlF₆ octahedron, angles 78 to 97°]", "F1": "2 Al at 1.79 Å (180° apart)", "F2": "2 Al at 1.84 Å (175° apart)", "F3": "1 Al at 1.71 Å and 2 Fr at 3.03 Å", "F4": "2 Al at 1.84 and 1.88 Å (102° apart) and 2 Fr at 3.44 Å"}, "shortest_distances_of_other_pairs_Å": {"Al–Al": 2.89, "Fr–Fr": 3.67}, "lowest_mixture_of_other_formulas": [{"formula": "FrAlF4", "space_group": "Pnma", "share_of_atoms": 0.6, "formation_energy_eV_per_atom": -3.622, "structure_is_by_analogy": true}, {"formula": "AlF3", "space_group": "R-3c", "share_of_atoms": 0.4, "formation_energy_eV_per_atom": -3.87, "structure_is_from": "the Materials Project"}], "energy_above_that_mixture_meV_per_atom": 39}, "notes_on_the_results": {"notes": ["Through its 6 F, Al shares an edge with 1 Al, and corners with 3 Al (Al–F–Al 175 to 180°). That count leaves out Fr.", "The relaxed crystal is itself among the listed phases, one built by analogy with a form of CsAl₂F₇.", "No moments survive from a start with parallel spins.", "The band gap is indirect, from the zone-boundary point k = (0, 0.5, 0.5) to Γ. The least direct gap lies at Γ. Here k is in the reciprocal axes of the conventional cell."]}, "run_times": {"relaxation_and_ground_state": ["The learned potential PET-MAD, first guess at the structure, which DFT may not use (10 atoms): 12 s on 4 vCPUs (AMD EPYC).", "r²SCAN single point, 3 runs (10 atoms): from 10 s (48 k-points) to 40 s (240 k-points) on 4 vCPUs (Intel Xeon), summing to 81 s.", "r²SCAN relaxation (10 atoms, 60 k-points, 6 steps): 48 s on 4 vCPUs (Intel Xeon).", "r²SCAN single point with band energies, 2 runs (10 atoms, 60 k-points): 19 s (bands at 20 k-points) and 35 s (bands at 120 k-points) on 4 vCPUs (Intel Xeon).", "r²SCAN+SOC single point with band energies (10 atoms, 48 k-points, bands at 14 k-points): 23 s on 16 vCPUs (Intel Xeon).", "Together these used 19 vCPU-minutes."]}}